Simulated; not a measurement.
{"formula": "In2SiF8", "space_group": "C2/m", "property": "band gap", "method": {"name": "HSE06, without phonons or spin–orbit coupling, but for the values that name the coupling", "program": "dft", "known_error": "In our tests on 31 oxides and halides of Zn, Cd, Ga, In, Ge, Sn or Sb, HSE06's gap was nearly always narrower than the measured one, by 0.55 eV on average."}, "notes": ["HSE06's band edges were sought on its k-mesh, at points where the ground state's bands lie at or near their edges, and where its own levels pointed to a narrower gap. So a place that symmetry doesn't fix is usually taken from those bands, and is only rough.", "Coordinates of k are in the reciprocal axes of the conventional cell."], "values": {"band_gap_eV": 3.23, "gap_type": "indirect", "valence_top_at": "near k = (0.08, 0.53, −0.5)", "conduction_bottom_at": "zone-boundary point k = (1, 0, 0)", "least_direct_gap_eV": 3.37, "least_direct_gap_at": "zone-boundary point k = (1, 0, −0.5)", "band_gap_with_spin_orbit_eV": 3.23}, "structure": {"cell": {"a": 10.659, "b": 4.746, "c": 6.274, "beta": 94.14}, "sites": [["In", "4i", 0.1226, 0, 0.48], ["Si", "2a", 0, 0, 0], ["F", "4i", 0.1287, 0, 0.848], ["F", "4i", 0.3122, 0, 0.4648], ["F", "8j", 0.0715, 0.2428, 0.1621]], "relaxed_in": "r²SCAN+rVV10", "starting_structure": "a calculated one from the Alexandria database"}, "ground_state": {"method": "r²SCAN+rVV10", "program": "dft", "energy_above_hull_meV_per_atom": 82, "band_gap_eV": 2.48, "magnetic_order": "none"}, "notes_on_the_results": {"notes": ["Spin–orbit coupling doesn't change the gap in r²SCAN on this structure, and so is taken not to change HSE06's."]}, "run_times": {"this_property": ["HSE06 single point with band energies (11 atoms, 64 k-points, bands at 4 k-points): 15 s on 16 vCPUs (AMD EPYC).", "r²SCAN single point, 2 runs (11 atoms): 7 s (60 k-points) and 15 s (240 k-points) on 4 vCPUs (AMD EPYC).", "r²SCAN single point with band energies, 2 runs (11 atoms, 60 k-points): 9 s (bands at 37 k-points) and 15 s (bands at 112 k-points) on 4 vCPUs (AMD EPYC).", "r²SCAN+SOC single point with band energies (11 atoms, 60 k-points, with a search for the band edges over many further k-points): 11 s on 16 vCPUs (AMD EPYC).", "Together these used 10 vCPU-minutes.", "Of these, the runs added for a study of the band edges with spin–orbit coupling (methods run: r²SCAN, r²SCAN+SOC) used 6.0 vCPU-minutes.", "A calculation may also rest on runs that weren't added for it."]}}